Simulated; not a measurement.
{"formula": "Ba2Mg3Bi4", "space_group": "Cmce", "property": "plasma frequency and Fermi velocity", "method": {"name": "r²SCAN+rVV10", "program": "The DFT code and BoltzTraP2 26.3.1", "known_error": "In our tests on 28 metals, its plasma frequencies missed the measured ones by 13% in the median and were mostly too high, most of all in the magnets Fe and FeSn, at 1.7 and 2.6 times the measured."}, "notes": ["BoltzTraP2 interpolated the bands from 475 irreducible k-points. The sums over the Fermi surface are at 300 K, without spin–orbit coupling. The plasma frequency is Drude's, unscreened. All electrons are taken to have one mean free path λ, which isn't calculated. Correlations that make electrons heavier are left out."], "caution": "Some of these results are doubtful; see the notes after them.", "values": {"plasma_frequency_eV": 2.87, "rms_fermi_velocity_1e5_m_per_s": 6.3, "resistivity_times_mean_free_path_1e-16_ohm_m2": 46.5, "lowest_plasma_frequency_eV": 0.87, "highest_plasma_frequency_eV": 4.7, "resistivity_times_mean_free_path_along_best_axis_1e-16_ohm_m2": 19.4, "resistivity_times_mean_free_path_along_worst_axis_1e-16_ohm_m2": 313}, "structure": {"cell": {"a": 6.925, "b": 17.634, "c": 9.153}, "sites": [["Ba", "8f", 0, 0.115, 0.4177], ["Mg", "4a", 0, 0, 0], ["Mg", "8e", 0.25, 0.2845, 0.25], ["Bi", "8e", 0.25, 0.4506, 0.25], ["Bi", "8f", 0, 0.1897, 0.0569]], "relaxed_in": "r²SCAN+rVV10", "starting_structure": "a calculated one from the Alexandria database"}, "ground_state": {"method": "r²SCAN+rVV10", "program": "dft", "energy_above_hull_meV_per_atom": 50, "magnetic_order": "none"}, "notes_on_the_results": {"notes": ["The plasma frequency is 4.70 eV along a, 1.35 along c and 0.87 along b, with a root mean square of 2.87. On their own k-mesh, these sums have 0.25 states per eV and atom at the Fermi level.", "The resistivity times λ is 19.4 × 10⁻¹⁶ Ω m² along a, 101 along c and 313 along b, with a harmonic mean of 46.5.", "Its free electrons move almost only along one direction. Such a metal often opens a gap by a Peierls distortion, which needs a larger cell or less symmetry than the relaxation allows."]}, "run_times": {"this_property": ["r²SCAN+rVV10 single point with band energies, 7 runs (18 atoms, 96 k-points): from 28 s (bands at 37 k-points) to 90 s (bands at 320 k-points) on 16 vCPUs, summing to 5.6 min.", "BoltzTraP2, band interpolation and Boltzmann transport, 4 runs (18 atoms, 6 bands): from 2 s (37 irreducible k-points) to 3 s (475 irreducible k-points) on 4 vCPUs (Intel Xeon), summing to 11 s.", "Together these used 90 vCPU-minutes."]}}